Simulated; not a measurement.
{"formula": "SrCN2", "space_group": "R-3m", "property": "large polarons", "method": {"name": "r²SCAN, by Fröhlich's model and Feynman's solution of it, from the band masses, the Born charges and the vibrations at Γ", "program": "dft", "known_error": "In our tests on six simple semiconductors and halides, the electrons' coupling lay within 20% of the value that follows from measurements in five (listed by Devreese, arXiv:cond-mat/0004497) and was half of it in CuCl (whose measured phonon we took from memory), and holes, edges of d or f bands and compounds of Pb, Bi or Po weren't tested."}, "notes": ["Masses are in electron masses, at the polar phonons' energy from each band edge, and α is the Fröhlich coupling. The model leaves out short-range forces, which can trap a carrier whatever its α.", "Here k is in the reciprocal vectors of the cell that is given.", "The remaining notes are on the crystal's structure and ground state.", "The gap in r²SCAN is typically 20 to 30% too narrow, by our tests."], "structure": {"cell": {"a": 3.972, "c": 15.096}, "sites": [["Sr", "3a", 0, 0, 0], ["C", "3b", 0, 0, 0.5], ["N", "6c", 0, 0, 0.4185]], "relaxed_in": "r²SCAN", "starting_structure": "a measured one from the Crystallography Open Database"}, "values": {"electron_frohlich_coupling": 2.65, "electron_polaron_binding_meV": 131, "electron_polaron_mass_m_e": 1.0, "hole_frohlich_coupling": 3.9, "hole_polaron_binding_meV": 192, "hole_polaron_mass_m_e": 3.2, "mean_longitudinal_polar_phonon_meV": 48}, "ground_state": {"method": "r²SCAN", "program": "dft", "energy_above_hull_meV_per_atom": 0, "magnetic_order": "none"}, "notes_on_the_results": {"notes": ["ε∞ is 3.02 and ε₀ is 7.29, and 1/ε∞ − 1/ε₀, as a mean over directions, is 0.199. The longitudinal polar modes that screen most lie between 38 and 83 meV.", "Electrons, at Γ: the conductivity mass is 0.58, and α uses ⟨√m⟩² = 0.58. Summed over the polar modes, α is 2.65, and with a mean phonon of 48 meV the length √(ħ/2mω) is 11.7 Å. The polaron is bound by 131 meV, and its mass is 1.0.", "Holes, at the zone-boundary point k = (0, 0, 1.5): the conductivity mass is 1.1, and α uses ⟨√m⟩² = 1.2, over 2 bands. Summed over the polar modes, α is 3.90, and with a mean phonon of 47 meV the length √(ħ/2mω) is 8.4 Å. The polaron is bound by 192 meV, and its mass is 3.2. With the band's anisotropy, the coupling is taken to add to the polaron's mass as α = 4.30 would in a round band. The bands' mixing, which is left out, would make the polaron heavier. By direction and band, the masses run from about 0.49 to 3.7 or more, so one mass stands for them only roughly."]}, "run_times": {"this_property": ["r²SCAN DFPT Γ-point phonons, permittivity and Born charges with their ground state (4 atoms, 196 k-points): 45 s on 4 vCPUs (AMD EPYC).", "r²SCAN single point with band energies, 2 runs (4 atoms, 196 k-points, bands at 56 k-points): 2 s each on 4 vCPUs (AMD EPYC).", "Together these used 3.3 vCPU-minutes."]}}